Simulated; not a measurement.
{"formula": "Ag2CoGaF7", "space_group": "Imma", "property": "dielectric response", "method": {"name": "r²SCAN+U (U = 2.3 eV on Co) finite displacements for the vibrations and the Born charges, by forces and Berry phases, and HSE06 perturbation theory for the electronic permittivity, at 0 K, in its magnetic order", "program": "dft", "known_error": "In our tests of this method on magnetic insulators in which HSE06 gave a value, most of them with a U, the electronic permittivity was typically 5% from the measured one (12 crystals, whose mean errors reached 10%), and the static one typically 7% (15, many measured at room temperature, whose mean errors reached 21%)."}, "notes": ["Perturbation theory here doesn't take r²SCAN with spin, so the electronic permittivity is HSE06's, on the same structure.", "The indices and the reflectance, at normal incidence, hold well below the gap and above the vibrations, and the polarisability is by Clausius and Mossotti's relation. A single permittivity is a mean over directions, and the single index and the reflectance follow from the mean electronic permittivity. The principal indices are listed lowest first, and the birefringence is their spread.", "Tensors have x along a and y in the plane of a and b, and a Born tensor is that of the atom at its site's listed position, with a row for each direction of the field. An element's sites are numbered in the structure's order.", "The listed frequencies are harmonic, at Γ and transverse, with each degenerate set given once, and a negative one is imaginary. Stability away from Γ wasn't calculated.", "The remaining notes are on the crystal's structure and ground state.", "In our tests on five chlorides and bromides, the gap in r²SCAN with a U was up to 1.5 eV too narrow. We have tested no fluoride, whose gap may be several eV too narrow.", "r²SCAN+U can choose the wrong magnetic order, or give one to a crystal that really has none."], "caution": "Some of these results are doubtful; see the notes after them.", "structure": {"cell": {"a": 7.3, "b": 10.249, "c": 7.751}, "sites": [["Ag", "4a", 0, 0, 0], ["Ag", "4c", 0.25, 0.25, 0.25], ["Co", "4d", 0.25, 0.25, 0.75], ["Ga", "4b", 0, 0, 0.5], ["F", "4e", 0, 0.25, 0.8539], ["F", "8h", 0, 0.0867, 0.2812], ["F", "16j", 0.1879, 0.1155, 0.5651]], "relaxed_in": "r²SCAN+U (U = 2.3 eV on Co)", "starting_structure": "a calculated one from the Materials Cloud three-dimensional crystals database, as copied in the data set Massive Atomic Diversity"}, "values": {"static_permittivity": null, "electronic_permittivity": 2.46, "ionic_permittivity": null, "refractive_index": 1.57, "principal_refractive_indices": [1.566, 1.568, 1.576], "birefringence": 0.01, "reflectance_below_the_gap": 0.049, "electronic_polarisability_Å3_per_formula_unit": 11.4, "static_permittivity_tensor": null, "electronic_permittivity_tensor": [[2.48, 0, 0], [0, 2.45, 0], [0, 0, 2.46]], "born_charges_e": [{"site": "Ag1", "mean": 1.38, "tensor": [[1.42, 0, 0], [0, 1.29, 0.08], [0, 0.06, 1.44]]}, {"site": "Ag2", "mean": 1.37, "tensor": [[1.44, 0, -0.16], [0, 1.45, 0], [-0.16, 0, 1.23]]}, {"site": "Co", "mean": 2.28, "tensor": [[2.29, 0, -0.1], [0, 2.24, 0], [-0.1, 0, 2.3]]}, {"site": "Ga", "mean": 3.15, "tensor": [[3.22, 0, 0], [0, 3.15, -0.23], [0, -0.2, 3.08]]}, {"site": "F1", "mean": -1.19, "tensor": [[-1.61, 0, 0], [0, -1.06, 0], [0, 0, -0.9]]}, {"site": "F2", "mean": -1.18, "tensor": [[-0.99, 0, 0], [0, -1.11, 0.15], [0, 0.18, -1.42]]}, {"site": "F3", "mean": -1.16, "tensor": [[-1.2, -0.26, -0.13], [-0.27, -1.21, -0.28], [-0.13, -0.25, -1.08]]}], "infrared_active_frequencies_cm-1": [9, 12, 37, 47, 57, 63, 64, 77, 97, 106, 118, 130, 138, 150, 158, 165, 200, 219, 224, 227, 252, 254, 275, 286, 308, 325, 356, 359, 439, 445, 459, 513, 523, 552], "permittivity_that_each_adds": null, "other_optical_frequencies_cm-1": [-11, 52, 61, 89, 124, 125, 130, 133, 147, 164, 176, 179, 209, 220, 235, 239, 295, 297, 301, 306, 349, 375, 376, 402, 408, 532, 536, 562, 585], "highest_polar_longitudinal_frequency_cm-1": 586}, "ground_state": {"method": "r²SCAN+U", "program": "dft", "energy_above_hull_meV_per_atom": 9, "magnetic_order": "antiferromagnetic"}, "notes_on_the_results": {"notes": ["The static permittivity is too unsure to count as a result. A polar vibration, at 12 cm⁻¹, is too near zero to tell whether the crystal would distort, since for such a vibration a real frequency under 20 cm⁻¹ can't be told from an imaginary one. As calculated, the static permittivity would be 7.92 along a, 12.4 along b and 41.6 along c, with a mean of 20.6.", "The lowest optical vibration's kinetic energy is 100% F, and the highest one's 100% F.", "By site, the lowest vibration's kinetic energy is 64% F3 and 36% F2.", "The structure's symmetry forbids piezoelectricity.", "For comparison, the crystal was relaxed again and calculated wholly in PBEsol, with a U of 3.32 eV on Co. Its volume there is 0.2% smaller. That gives a mean electronic permittivity of 2.91 and no firm static one, with the lowest vibration at 24i cm⁻¹. That relaxation, and any run in PBEsol with phonons or Berry phases, count in this record's times, but not in its values."]}, "run_times": {"this_property": ["r²SCAN+U finite-difference Γ-point phonons with their ground state (22 atoms, 72 k-points, spin-polarised): 42 min on 16 vCPUs (AMD EPYC).", "r²SCAN+U single point with Berry-phase polarisation, 22 runs (22 atoms, 4×4×4 k-mesh, spin-polarised): 72 s to 3.5 min each on 16 vCPUs (AMD EPYC), summing to 50 min.", "HSE06 single point (22 atoms, 16 k-points, spin-polarised): 3.5 min on 16 vCPUs (AMD EPYC).", "HSE06 DFPT permittivity and Born charges with their ground state (22 atoms, 16 k-points, spin-polarised): 32 min on 32 vCPUs (AMD EPYC).", "PBEsol+U single point, 4 runs (22 atoms, spin-polarised): from 14 s (3×3×3 k-mesh, light settings) to 28 s (45 k-points) on 4 vCPUs (AMD EPYC), summing to 79 s.", "PBEsol+U search for the lowest filling of the orbitals, 2 runs (22 atoms, 2×2×2 k-mesh, spin-polarised, light settings): 11 to 50 s each on 4 vCPUs (AMD EPYC).", "PBEsol+U relaxation, 2 runs (22 atoms, spin-polarised): 19 s (45 k-points, 6 steps) and 24 s (5×5×5 k-mesh, 2 steps) on 16 vCPUs (AMD EPYC).", "PBEsol+U single point with band energies, 2 runs (22 atoms, 5×5×5 k-mesh, spin-polarised): 16 s (bands at 5 k-points) and 32 s (bands at 76 k-points) on 16 vCPUs (AMD EPYC).", "PBEsol+U DFPT Γ-point phonons, permittivity and Born charges with their ground state (22 atoms, 75 k-points, 144-point k-mesh for the field's response in a reduced basis, spin-polarised): 71 min on 16 vCPUs (AMD EPYC).", "Together these used 62 vCPU-hours."]}}